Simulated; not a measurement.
{"formula": "Au6InSb", "space_group": "I4/mmm", "property": "band gap", "method": {"name": "HSE06, without phonons or spin–orbit coupling, but for the values that name the coupling", "program": "dft", "known_error": "In our tests HSE06 closed several narrow gaps, of up to 0.3 eV, and an optical one of 0.75 eV. A zero can also be false where the real crystal has a lower symmetry."}, "structure": {"cell": {"a": 5.237, "c": 11.275}, "sites": [["Au", "4e", 0, 0, 0.2455], ["Au", "8g", 0, 0.5, 0.1271], ["In", "2a", 0, 0, 0], ["Sb", "2b", 0, 0, 0.5]], "relaxed_in": "r²SCAN", "starting_structure": "a calculated one from the Alexandria database"}, "values": {"band_gap_eV": 0.0, "band_gap_with_spin_orbit_eV": 0.0}, "ground_state": {"method": "r²SCAN", "program": "dft", "energy_above_hull_meV_per_atom": 58, "band_gap_eV": 0.0, "band_gap_with_spin_orbit_eV": 0.0, "magnetic_order": "none"}, "notes_on_the_results": {"notes": ["When HSE06 is made self-consistent with spin–orbit coupling, there is still no gap."]}, "run_times": {"this_property": ["HSE06 single point with band energies (8 atoms, 5×5×5 k-mesh, bands at 3 k-points): 21 s on 16 vCPUs (AMD EPYC).", "r²SCAN+SOC single point with band energies (8 atoms, 200 k-points, with a search for the band edges over many further k-points): 19 s on 16 vCPUs (AMD EPYC).", "HSE06+SOC single point with band energies (8 atoms, 5×5×5 k-mesh, bands at 2 k-points): 78 s on 32 vCPUs (AMD EPYC).", "Together these used 52 vCPU-minutes."]}}